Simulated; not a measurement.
{"formula": "Zn4MnTe5", "space_group": "I-4", "property": "refractive index and optical absorption", "method": {"name": "r²SCAN+rVV10 by independent particles, moved to HSE06's gap, without excitons, local fields, phonons or spin–orbit coupling", "program": "dft", "known_error": "We have no test on magnets, and in our tests on 54 other crystals with direct gaps over 1.2 eV, it missed the refractive index measured below the gap by 3% on average."}, "notes": ["In a magnet one shift for all transitions is crude, and those within an ion's own shell, which colour many such crystals, are missing.", "Spin–orbit coupling, which is left out, narrows the band gap by an estimated 0.23 eV, and may move the onsets by as much.", "The onsets share the error of HSE06's gap. In our tests on eight chalcogenides of divalent manganese, HSE06 missed the measured gap by 0.3 eV on average, and was about 1 eV too narrow in the one oxide.", "The remaining notes are on the crystal's structure and ground state.", "Without a U, the gap in r²SCAN+rVV10 of a compound with moments on an open d shell can be several times too narrow.", "With spin–orbit coupling a gap in r²SCAN+rVV10 is usually too narrow, so it needn't be nearer the real one than the gap without.", "r²SCAN+rVV10 can choose the wrong magnetic order, or give one to a crystal that really has none."], "caution": "The crystal's structure or ground state is in some doubt; see the notes after the results.", "values": {"refractive_index_at_long_wavelengths": 2.69, "electronic_permittivity": 7.26, "refractive_index_at_589_nm": 2.97, "birefringence_at_long_wavelengths": 0.001, "birefringence_at_589_nm": 0.002, "abbe_number": null, "onset_of_direct_absorption_at_1_per_μm_eV": 2.57, "onset_above_band_gap_eV": 0.03, "onset_of_direct_absorption_at_10_per_μm_eV": 3.07, "direct_absorption_at_589_nm_per_μm": 0, "efficiency_of_an_ideal_solar_cell_0.5_μm_thick_by_direct_absorption_percent": 11.2}, "structure": {"cell": {"a": 9.679, "c": 6.128}, "sites": [["Zn", "8g", 0.0999, 0.3022, 0.5005], ["Mn", "2a", 0, 0, 0], ["Te", "2c", 0, 0.5, 0.25], ["Te", "8g", 0.1025, 0.7964, 0.7428]], "relaxed_in": "r²SCAN+rVV10", "starting_structure": "a calculated one, made by putting other elements into a structure from the Materials Project or the Crystallography Open Database and relaxing it with the learned potential PET-OMat"}, "ground_state": {"method": "r²SCAN+rVV10", "program": "dft", "energy_above_hull_meV_per_atom": 13, "magnetic_order": "antiferromagnetic"}, "notes_on_the_results": {"notes": ["Every transition is moved up by 0.52 eV, which makes the least direct gap 2.54 eV, as in HSE06. That is also its band gap.", "The transition across r²SCAN+rVV10's least direct gap is allowed: its Kane energy 2|p|²/m is 2.32 eV, as a mean over polarisations (3.5 across c and 0.00 along c). That is summed over the 2 transitions within about 0.03 eV of the lowest. Another strong transition lies only 0.06 eV higher, and isn't counted.", "The polarisations' onsets lie close together: their spread, from where one reaches 1 per μm to where all do, is 0.02 eV.", "Up to 10 eV, the mean ε₂, smoothed, has peaks of 11 at 4.6 eV and 14 at 5.7 eV.", "The mean index rises by 0.3646 from 656 to 486 nm, for an Abbe number of 5.4, which doesn't count, since the crystal absorbs at or near those wavelengths.", "Sunlight (AM1.5G) offers 5.8 mA/cm² above the band gap of 2.54 eV, of which a film 500 nm thick on a mirror, with no reflection at its front, absorbs 5.4. With only the radiative loss of a perfect absorber with that gap, a film's efficiency would be 11.2%.", "The remaining notes are on the crystal's structure and ground state.", "The ground state's band edges weren't searched for again with spin–orbit coupling, so its gap with that may be too wide."]}, "run_times": {"this_property": ["HSE06 single point with band energies (20 atoms, 16 k-points, bands at 1 k-point, spin-polarised): 43 s on 32 vCPUs (AMD EPYC).", "r²SCAN+rVV10 single point with independent-particle optics, 2 runs (20 atoms, 80 k-points, spin-polarised): 57 s (1 k-point for the optics, 47 empty bands) and 47 min (112 empty bands) on 16 vCPUs (AMD EPYC).", "Together these used 13 vCPU-hours."]}}